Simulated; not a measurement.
{"formula": "Y4MgS7", "space_group": "Cm", "property": "band gap", "method": {"name": "HSE06, without phonons or spin–orbit coupling, but for the values that name the coupling", "program": "dft", "known_error": "In our tests on 150 semiconductors to which it gave 1 to 4 eV, HSE06 missed the measured gap by 0.3 eV on average, and was up to about 1 eV too narrow in ionic ones."}, "notes": ["HSE06's band edges were sought on its k-mesh, at points where the ground state's bands lie at or near their edges, and where its own levels pointed to a narrower gap. So a place that symmetry doesn't fix is usually taken from those bands, and is only rough.", "Coordinates of k are in the reciprocal axes of the conventional cell."], "structure": {"cell": {"a": 12.589, "b": 3.804, "c": 11.485, "beta": 105.22}, "sites": [["Y", "2a", 0, 0, 0], ["Y", "2a", 0.1176, 0, 0.4375], ["Y", "2a", 0.307, 0, 0.2018], ["Y", "2a", 0.6929, 0, 0.7961], ["Mg", "2a", 0.89, 0, 0.5844], ["S", "2a", 0.0378, 0, 0.7831], ["S", "2a", 0.2718, 0, 0.6515], ["S", "2a", 0.3394, 0, 0.953], ["S", "2a", 0.5048, 0, 0.516], ["S", "2a", 0.6602, 0, 0.0577], ["S", "2a", 0.7479, 0, 0.366], ["S", "2a", 0.9636, 0, 0.2211]], "relaxed_in": "r²SCAN", "starting_structure": "a calculated one from the Materials Project"}, "values": {"band_gap_eV": 1.83, "gap_type": "indirect", "valence_top_at": "Γ", "conduction_bottom_at": "zone-boundary point k = (1, 0, 0)", "least_direct_gap_eV": 2.29, "least_direct_gap_at": "near k = (0.85, 0, −0.08)", "band_gap_with_spin_orbit_eV": 1.82}, "ground_state": {"method": "r²SCAN", "program": "dft", "energy_above_hull_meV_per_atom": 24, "band_gap_eV": 1.35, "magnetic_order": "none"}, "notes_on_the_results": {"notes": ["The gap with spin–orbit coupling is HSE06's, less the 0.01 eV that the coupling takes from the gap in r²SCAN on this structure."]}, "run_times": {"this_property": ["HSE06 single point with band energies (12 atoms, 80 k-points, bands at 3 k-points): 74 s on 16 vCPUs (AMD EPYC).", "r²SCAN+SOC single point with band energies (12 atoms, 36 k-points, with a search for the band edges over many further k-points): 34 s on 16 vCPUs (AMD EPYC).", "Together these used 29 vCPU-minutes.", "Of these, the runs added for a study of the band edges with spin–orbit coupling (methods run: r²SCAN+SOC) used 9.1 vCPU-minutes.", "A calculation may also rest on runs that weren't added for it."]}}